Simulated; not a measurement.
{"formula": "K4BaPu3O12", "space_group": "Im-3m", "property": "magnetic ground state among collinear orders", "method": {"name": "r²SCAN", "program": "dft", "known_error": "On compounds of Ce, Yb and the actinides in our tests, it told rightly whether a magnet has a net moment or is an antiferromagnet in 29 of 41, and gave moments to 30 of 43 that have no magnetic order."}, "notes": ["The moments are spins alone, and a site's is that within a sphere whose radius is about 0.4 of its atom's shortest bond.", "A label such as O1 counts that element's sites, in the structure's order.", "The values with spin–orbit coupling rest on a further run, with no atom moved and the spins started along c. All the others leave it out. A small change in an actinide's spin doesn't show that the coupling matters little.", "A partly filled 5f shell has several states in r²SCAN, and a calculation can end in one that is up to 0.1 eV per atom above the lowest, with another gap and another ranking of the magnetic orders.", "The moments on plutonium are the spins alone, without the orbital moment, which opposes the spin and is usually as large or larger. The real moments on plutonium, and their order, may be quite different, or they may vanish.", "r²SCAN puts the filled 5f levels of plutonium too high and the empty ones too low, so the real gap may be much wider than r²SCAN's, as it was by 1.5 to 2 eV in our tests of three dioxides.", "The ground state's two gaps alone don't show whether spin–orbit coupling has inverted the bands.", "With spin–orbit coupling a gap in r²SCAN is usually too narrow, unless the bands are inverted, so it needn't be nearer the real one than the gap without."], "caution": "Some of these results are doubtful; see the notes after them.", "values": {"magnetic_order": "ferromagnetic", "kind_of_order_is_decided_in_this_method": true, "net_moment_μB_per_formula_unit": 6.0, "magnetisation_T": 0.21, "site_moments_μB": {"Pu": 1.9, "O1": -0.12, "O2": -0.1}, "with_spin_orbit": {"sizes_of_spin_moments_μB": {"Pu": 1.75}, "net_spin_moment_μB_per_formula_unit": 5.64}, "without_it_on_the_same_k_points": {"sizes_of_spin_moments_μB": {"Pu": 1.9}, "net_spin_moment_μB_per_formula_unit": 6.0}, "list_of_orders": [{"order": "parallel spins", "energy_meV_per_magnetic_atom": 0}, {"order": "spins opposed in 1/6 of the Pu–Pu pairs at 4.37 Å and 1/3 at 6.18 Å", "energy_meV_per_magnetic_atom": 4.9}, {"order": "spins opposed in 1/3 of the Pu–Pu pairs at 4.37 Å and half at 6.18 Å", "energy_meV_per_magnetic_atom": 10.1}, {"order": "spins opposed in 1/3 of the Pu–Pu pairs at 4.37 Å and 2/3 at 6.18 Å", "energy_meV_per_magnetic_atom": 11.1}, {"order": "spins opposed in all of the Pu–Pu pairs at 4.37 Å and none at 6.18 Å", "energy_meV_per_magnetic_atom": 33}]}, "structure": {"cell": {"a": 8.734}, "sites": [["K", "8c", 0.25, 0.25, 0.25], ["Ba", "2a", 0, 0, 0], ["Pu", "6b", 0, 0.5, 0.5], ["O", "12d", 0.25, 0, 0.5], ["O", "12e", 0.2859, 0, 0]], "relaxed_in": "r²SCAN", "starting_structure": "a calculated one from the Alexandria database"}, "ground_state": {"method": "r²SCAN", "program": "dft", "energy_above_hull_meV_per_atom": 39}, "notes_on_the_results": {"notes": ["By their coarse meshes of k-points, the list's energies can be several meV off.", "The pairs that O bridges at over 140° are Pu–O–Pu at 4.37 Å (180°).", "This is the lowest state found from seven collinear starts. The list's distances and energies, per Pu, are from rougher runs with fewer k-points, on the structure relaxed from parallel spins. With the full k-points, and relaxed only where that promised a gain, the best other state of short period (spins opposed in 1/3 of the pairs at 4.37 Å and half at 6.18 Å) lies 10.1 meV per Pu higher. An order that turns over less often, as with two layers up and two down, or unevenly, as with one spin in four, lies closer to parallel spins, at +5.1 meV per Pu with the full k-points, but isn't counted as the best other state. The list leaves out further states, from +22 up."]}}